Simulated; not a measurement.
{"formula": "Ca2PN3", "space_group": "Cmce", "property": "relaxed structure and formation energy", "method": {"name": "r²SCAN", "program": "dft", "known_error": "On compounds other than oxides and halides in our tests, it missed measured formation enthalpies by 0.06 eV per atom and volumes by 1.6% on average. Its competing phases and elements may have used one too. Put on one zero, their energies agreed within 0.13 meV per atom in nine of ten, but about one magnetic run in fifty ended in another state."}, "notes": ["A learned potential took the relaxation's first steps, and DFT finished it. No distortion of lower symmetry was looked for, except any that an order of spins or orbitals brings, so the crystal may be unstable against one.", "The hull is built from a list of measured and predicted phases of these elements, in the same method. Most of those were relaxed by a learned potential and then loosely by DFT, which in a few left the potential's cell as it was.", "A label such as Ca1 counts that element's sites, in the structure's order.", "The formation energy is relative to fcc Ca, black P (measured enthalpies usually start from red P or else from white P, which lies higher) and N₂ molecules.", "The gap in r²SCAN is typically 20 to 30% too narrow, by our tests."], "values": {"formation_energy_eV_per_atom": -1.33, "energy_above_hull_meV_per_atom": 0, "cohesive_energy_eV_per_atom": 4.98, "band_gap_eV": 3.09, "gap_is_direct": false, "least_direct_gap_eV": 3.12, "density_g_per_cm3": 3.38, "volume_Å3_per_atom": 12.53, "magnetic_order": "none", "dimensions_of_bonding": 3, "is_polar": false, "nearest_neighbours_Å": {"P–N": 1.62, "Ca–N": 2.42}, "neighbours": {"Ca1": "5 N at 2.42 to 2.62 Å and 1 P at 2.93 Å [2 more N at 3.01 Å]", "Ca2": "7 N at 2.45 to 2.62 Å", "P": "4 N (1 at 1.62, 1 at 1.63 and 2 at 1.67 Å) and 2 Ca at 2.91 and 2.93 Å", "N1": "2 P at 1.67 Å (148° apart) and 2 Ca at 2.48 Å", "N2": "1 P at 1.63 Å and 5 Ca at 2.45 to 2.62 Å", "N3": "1 P at 1.62 Å and 5 Ca at 2.42 to 2.62 Å"}, "shortest_distances_of_other_pairs_Å": {"Ca–Ca": 3.28}, "lowest_mixture_of_other_formulas": [{"formula": "Ca3P3N7", "space_group": "P2/c", "share_of_atoms": 0.722, "formation_energy_eV_per_atom": -1.16, "structure_is_by_analogy": true}, {"formula": "Ca3N2", "space_group": "Ia-3", "share_of_atoms": 0.278, "formation_energy_eV_per_atom": -0.953, "structure_is_from": "the Materials Project"}], "energy_above_that_mixture_meV_per_atom": -228}, "structure": {"cell": {"a": 5.188, "b": 10.301, "c": 11.251}, "sites": [["Ca", "8f", 0, 0.0524, 0.1424], ["Ca", "8f", 0, 0.1377, 0.5741], ["P", "8f", 0, 0.2445, 0.3349], ["N", "8e", 0.25, 0.2887, 0.25], ["N", "8f", 0, 0.0888, 0.3597], ["N", "8f", 0, 0.1603, 0.9496]], "relaxed_in": "r²SCAN", "before_relaxation": {"source": "a calculated one from the Materials Project", "space_group": "Cmce", "cell": {"a": 5.185, "b": 10.32, "c": 11.275}, "sites": [["Ca", "8f", 0, 0.0526, 0.1423], ["Ca", "8f", 0, 0.1376, 0.574], ["P", "8f", 0, 0.2446, 0.3344], ["N", "8e", 0.25, 0.2882, 0.25], ["N", "8f", 0, 0.0894, 0.3594], ["N", "8f", 0, 0.1606, 0.9489]]}}, "notes_on_the_results": {"notes": ["Through its 5 N, Ca1 shares edges with 7 Ca, and corners with 6 Ca (Ca–N–Ca 83 to 177°) and 5 P. Through its 7 N, Ca2 shares edges with 7 Ca and 4 P, and corners with 8 Ca and 1 P. Through its 4 N, P shares edges with 4 Ca, and corners with 6 Ca and 2 P (P–N–P 148°).", "Learned potentials relaxed some other structures of this formula and put them higher, and DFT didn't calculate them. The nearest is in space group Cmc2_1, and is estimated to lie about 90 meV per atom higher.", "The relaxed crystal is itself among the listed phases, one from the Materials Project, and the Materials Project or the COD lists a sample in its space group.", "No moments survive from a start with parallel spins.", "The band gap is indirect, from Γ to the zone-boundary point k = (0, 1, 0). The least direct gap lies at the zone-boundary point k = (0, 1, 0). Here k is in the reciprocal axes of the conventional cell."]}, "run_times": {"relaxation_and_ground_state": ["r²SCAN single point, 2 runs (24 atoms): 11 s (30 k-points, spin-polarised) and 24 s (144 k-points) on 4 vCPUs.", "r²SCAN relaxation (24 atoms, 30 k-points, 5 steps): 12 s on 4 vCPUs (AMD EPYC 9R45).", "r²SCAN single point with band energies, 2 runs (24 atoms, 30 k-points): 12 s (bands at 11 k-points) and 33 s (bands at 56 k-points) on 4 vCPUs.", "Together these used 6.1 vCPU-minutes."]}}